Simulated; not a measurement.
{"formula": "FeBO3", "space_group": "R-3c", "property": "phonon spectrum", "method": {"name": "harmonic phonons by finite displacements in r²SCAN+U", "program": "The DFT code for the forces and phonopy 4.13 for the interpolation, with our own scripts for the force constants and sums", "known_error": "In our tests of r²SCAN on magnetic insulators, mostly with a U, the highest optical frequency at Γ, without any longitudinal shift, was typically 1% from the measured one and at worst 35% (17 crystals), and the entropy, which lacks the spins' part, up to 22% too low (4)."}, "notes": ["The force constants are from frozen waves at 8 distinct wavevectors, on a superlattice that is at least 14 Å across.", "The LO–TO splitting is from Born charges and ε∞ found by perturbation theory with PBEsol+U, on the crystal as relaxed in PBEsol+U, with a U of 3.5 eV on Fe, so the longitudinal modes and the highest frequency are less sure than the rest.", "The optical frequencies at Γ are without the shift of the longitudinal modes.", "The sums over the modes are given whether or not the crystal survives to each temperature, and leave out anharmonicity, thermal expansion and the spins' part.", "An instability between the calculated wavevectors could be missed, as could a weak one to a uniform strain.", "The Debye temperature is that of a Debye spectrum with the same mean frequency, and can lie far from the usual one, which rests on the sound waves.", "The dispersion's lines are in the reciprocal axes of the conventional cell, and run from Γ up to the wave that doubles the primitive cell. A point with * is interpolated, which is least sure for the lowest branches, and can make a real mode imaginary. At ζ = 0 the longitudinal modes have their shift for that direction.", "Wavevectors q are in the reciprocal axes of the conventional cell.", "The remaining notes are on the crystal's structure and ground state.", "In our tests on oxides, the gap in r²SCAN with a U missed measured ones by 0.5 eV on average, and was about as often too wide as too narrow.", "r²SCAN+U can choose the wrong magnetic order, or give one to a crystal that really has none."], "structure": {"cell": {"a": 4.633, "c": 14.535}, "sites": [["Fe", "6b", 0, 0, 0], ["B", "6a", 0, 0, 0.25], ["O", "18e", 0.2972, 0, 0.25]], "relaxed_in": "r²SCAN+U (U = 2.5 eV on Fe)", "starting_structure": "a measured one from the Crystallography Open Database"}, "values": {"has_imaginary_modes": false, "highest_frequency_cm-1": 1348, "optical_frequencies_at_gamma_cm-1": [222, 222, 232, 268, 268, 270, 270, 326, 344, 344, 363, 387, 387, 401, 496, 635, 635, 653, 653, 692, 735, 929, 936, 1210, 1210, 1228, 1228], "highest_longitudinal_frequency_at_gamma_cm-1": 1343, "frequencies_at_zone_boundary_cm-1": {"q = (0, 1/2, 1)": [148, 156, 181, 183, 239, 240, 274, 283, 288, 308, 343, 348, 361, 386, 396, 407, 409, 427, 605, 609, 645, 668, 708, 718, 935, 935, 1234, 1236, 1247, 1330], "q = (0, 0, 3/2)": [149, 149, 149, 149, 236, 236, 280, 280, 280, 280, 341, 341, 368, 368, 368, 368, 477, 477, 643, 643, 643, 643, 763, 763, 932, 932, 1219, 1219, 1219, 1219], "q = (1/2, 0, 1/2)": [179, 179, 187, 187, 236, 236, 254, 254, 317, 317, 325, 325, 373, 373, 380, 380, 436, 436, 608, 608, 661, 661, 712, 712, 934, 934, 1233, 1233, 1296, 1296]}, "dispersion_cm-1": {"(ζ, 0, 0)": {"ζ = 0": [0, 0, 0, 222, 230, 232, 268, 270, 270, 275, 326, 344, 363, 387, 387, 401, 456, 496, 635, 635, 653, 669, 692, 735, 929, 936, 1210, 1228, 1228, 1343], "ζ = 3/4": [125, 126, 179, 214, 229, 244, 270, 281, 290, 306, 320, 337, 361, 372, 387, 394, 434, 458, 619, 630, 651, 653, 731, 732, 932, 934, 1222, 1230, 1260, 1270], "ζ = 3/2": [148, 156, 181, 183, 239, 240, 274, 283, 288, 308, 343, 348, 361, 386, 396, 407, 409, 427, 605, 609, 645, 668, 708, 718, 935, 935, 1234, 1236, 1247, 1330]}, "(ζ, ζ, 0)": {"ζ = 0": [0, 0, 0, 222, 230, 232, 268, 270, 270, 275, 326, 344, 363, 387, 387, 401, 456, 496, 635, 635, 653, 669, 692, 735, 929, 936, 1210, 1228, 1228, 1343], "ζ = 1/3*": [162, 175, 188, 188, 243, 250, 252, 259, 312, 318, 333, 344, 355, 372, 375, 395, 423, 426, 618, 621, 646, 649, 711, 711, 933, 935, 1234, 1236, 1294, 1299], "ζ = 1/2": [148, 156, 181, 183, 239, 240, 274, 283, 288, 308, 343, 348, 361, 386, 396, 407, 409, 427, 605, 609, 645, 668, 708, 718, 935, 935, 1234, 1236, 1247, 1330]}, "(0, 0, ζ)": {"ζ = 0": [0, 0, 0, 222, 222, 268, 268, 270, 270, 312, 326, 344, 344, 363, 387, 387, 464, 496, 635, 635, 653, 653, 735, 769, 929, 936, 1210, 1210, 1228, 1228], "ζ = 3/4*": [79, 79, 131, 202, 202, 264, 264, 286, 286, 303, 323, 349, 349, 357, 384, 384, 465, 492, 637, 637, 650, 650, 744, 771, 929, 934, 1212, 1212, 1226, 1226], "ζ = 3/2": [149, 149, 149, 149, 236, 236, 280, 280, 280, 280, 341, 341, 368, 368, 368, 368, 477, 477, 643, 643, 643, 643, 763, 763, 932, 932, 1219, 1219, 1219, 1219]}}, "density_of_states": {"bin_width_cm-1": 100, "percent_of_modes": [1, 11, 18, 24, 7, 0, 13, 7, 0, 7, 0, 0, 11, 2]}, "mean_frequency_cm-1": 540, "mean_frequency_by_element_cm-1": {"Fe": 243, "B": 886, "O": 524}, "debye_temperature_of_the_mean_frequency_K": 1037, "widest_gap_cm-1": 274, "branch_groups": [{"branches": 18, "range_cm-1": [0, 496], "kinetic_energy_percent": {"O": 59, "Fe": 33}}, {"branches": 4, "range_cm-1": [604, 669], "kinetic_energy_percent": {"O": 91}}, {"branches": 2, "range_cm-1": [692, 771], "kinetic_energy_percent": {"B": 66, "O": 33}}, {"branches": 2, "range_cm-1": [928, 936], "kinetic_energy_percent": {"O": 99}}, {"branches": 4, "range_cm-1": [1210, 1348], "kinetic_energy_percent": {"B": 74, "O": 26}}], "zero_point_energy_meV_per_atom": 100.5, "vibrational_free_energy_meV_per_atom": {"50 K": 100, "100 K": 100, "200 K": 95, "298 K": 85, "600 K": 23, "1000 K": -109}, "vibrational_entropy_J_per_K_mol_atoms": {"50 K": 0.3, "100 K": 2.0, "200 K": 7.5, "298 K": 12.9, "600 K": 25.8, "1000 K": 37.2}, "isochoric_heat_capacity_J_per_K_mol_atoms": {"50 K": 0.9, "100 K": 4.7, "200 K": 11.4, "298 K": 15.5, "600 K": 21.1, "1000 K": 23.3}, "isochoric_specific_heat_at_298_K_J_per_g_K": 0.674, "mean_on_site_force_constant_N_per_m": {"Fe": 233, "B": 598, "O": 335}, "rms_displacement_along_one_axis_at_298_K_Å": {"Fe": 0.061, "B": 0.064, "O": 0.069}, "rms_displacement_along_one_axis_at_0_K_Å": {"Fe": 0.038, "B": 0.05, "O": 0.052}, "rms_displacement_by_axis_at_298_K_Å": {"Fe": {"c": 0.063, "perpendicular to c": 0.06}, "B": {"c": 0.071, "perpendicular to c": 0.06}, "O": {"c": 0.078, "perpendicular to c": 0.063}}}, "measured": ["Measured: Debye temperature 830.2 K (single crystal, 298 K, from elastic constants, Hill average from single-crystal elastic constants, Brillouin scattering)."], "ground_state": {"method": "r²SCAN+U", "program": "dft", "energy_above_hull_meV_per_atom": 0, "magnetic_order": "antiferromagnetic"}, "notes_on_the_results": {"notes": ["The zone's boundary is listed only where a wave doubles the cell. The softest mode there has 87% of its kinetic energy on Fe and 10% on O. Fe moves furthest.", "The forces are those of its calculated antiferromagnetic order at 0 K."]}, "run_times": {"this_property": ["r²SCAN+U single point (10 atoms, 256 k-points, spin-polarised): 10 s on 4 vCPUs (AMD EPYC).", "r²SCAN+U single point, 62 runs (spin-polarised): from 11 s (10 atoms, 256 k-points) to 59 s (40 atoms, 64 k-points) on 16 vCPUs (AMD EPYC), summing to 34 min.", "PBEsol+U single point, 2 runs (10 atoms, spin-polarised): 5 s (100 k-points) and 9 s (448 k-points) on 4 vCPUs (Intel Xeon).", "PBEsol+U relaxation (10 atoms, 100 k-points, spin-polarised, 6 steps): 9 s on 4 vCPUs (Intel Xeon).", "PBEsol+U single point with band energies (10 atoms, 448 k-points, bands at 139 k-points, spin-polarised): 5 s on 16 vCPUs (AMD EPYC).", "PBEsol+U single point with band energies (10 atoms, 448 k-points, bands at 58 k-points, spin-polarised): 21 s on 4 vCPUs (Intel Xeon).", "PBEsol+U DFPT permittivity and Born charges with their ground state (10 atoms, 196 k-points, 256-point k-mesh for the field's response in a reduced basis, 840-point k-mesh for the sum of the electric susceptibility, spin-polarised): 4.5 min on 16 vCPUs (Intel Xeon).", "phonopy, phonon spectrum and thermal properties from given force constants (10 atoms): 3 s on 4 vCPUs (AMD EPYC).", "phonopy, phonon density of states from given force constants (10 atoms): 3 s on 4 vCPUs (AMD EPYC).", "phonopy, phonon dispersion from given force constants (10 atoms): 2 s on 4 vCPUs (AMD EPYC).", "Together these used 10 vCPU-hours."]}}